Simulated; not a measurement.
{"formula": "Th2RuB10", "space_group": "Pbam", "property": "electric field gradients and quadrupole couplings", "method": {"name": "r²SCAN", "program": "dft", "known_error": "In our tests on 74 crystals, 83 quadrupole couplings of various elements lay typically 10% from the measured ones, and within 25% four times in five, though small ones can be far off."}, "notes": ["The gradients are for atoms at rest. Vzz is the tensor's principal value of largest size. A coupling is the size of eQVzz/h, for the isotope's tabulated quadrupole moment Q (Stone, IAEA, INDC(NDS)-0833, 2021). A site's number counts its element's sites in the structure's order.", "Spin–orbit coupling is left out, which can move the gradients at and beside Th. In our tests it moved some heavy elements' by next to nothing, and Bi's in Bi₂Se₃ by over half.", "We haven't compared a gradient at Th with measurement, so the known error doesn't cover it."], "caution": "Some of these results are doubtful; see the notes after them.", "values": {"sites": {"Th": {"Vzz_1e21_V_per_m2": 12.0, "asymmetry": 0.02, "isotope": "229Th", "quadrupole_coupling_size_MHz": 903, "highest_NQR_line_MHz": 271}, "Ru": {"Vzz_1e21_V_per_m2": -1.88, "asymmetry": 0.2, "isotope": "101Ru", "quadrupole_coupling_size_MHz": 21.0, "highest_NQR_line_MHz": 6.24}, "B1": {"Vzz_1e21_V_per_m2": -0.91, "asymmetry": 0.1, "Vzz_axis": "towards a neighbouring B", "isotope": "11B", "quadrupole_coupling_size_MHz": 0.898, "highest_NQR_line_MHz": 0.45}, "B2": {"Vzz_1e21_V_per_m2": -0.88, "asymmetry": 0.13, "Vzz_axis": "towards a neighbouring B", "isotope": "11B", "quadrupole_coupling_size_MHz": 0.866, "highest_NQR_line_MHz": 0.434}, "B3": {"Vzz_1e21_V_per_m2": -0.88, "asymmetry": 0.14, "Vzz_axis": "towards a neighbouring B", "isotope": "11B", "quadrupole_coupling_size_MHz": 0.863, "highest_NQR_line_MHz": 0.433}, "B4": {"Vzz_1e21_V_per_m2": -0.87, "asymmetry": 0.09, "Vzz_axis": "towards a neighbouring B", "isotope": "11B", "quadrupole_coupling_size_MHz": 0.852, "highest_NQR_line_MHz": 0.426}}}, "structure": {"cell": {"a": 5.731, "b": 11.453, "c": 4.197}, "sites": [["Th", "4g", 0.2172, 0.3688, 0], ["Ru", "2b", 0, 0, 0.5], ["B", "4h", 0.0589, 0.1927, 0.5], ["B", "4h", 0.1189, 0.5426, 0.5], ["B", "4h", 0.1319, 0.6968, 0.5], ["B", "8i", 0.2206, 0.1186, 0.1994]], "relaxed_in": "r²SCAN", "starting_structure": "a guess, made by putting other elements into another crystal's structure, and relaxing or resizing it with learned potentials"}, "ground_state": {"method": "r²SCAN", "program": "dft", "energy_above_hull_meV_per_atom": 0, "magnetic_order": "none"}, "notes_on_the_results": {"notes": ["By Löwdin's projections, B1's p orbital along the axis of Vzz holds 0.90 electrons, and the two across it 0.81 each on average; B2's p orbital along the axis of Vzz holds 0.89 electrons, and the two across it 0.82 each on average; B3's p orbital along the axis of Vzz holds 0.90 electrons, and the two across it 0.80 each on average. These counts move charge from anions to cations, so they compare only between sites with like neighbours, and to about 0.03 electron. In our tests an imbalance of under 0.2 electron followed the gradient poorly.", "At Th and Ru, a coarser mesh of k-points may change the gradient by up to a quarter, or by 0.04 × 10²¹ V/m² where it is small."]}, "run_times": {"this_property": ["r²SCAN single point with electric field gradients, 2 runs (26 atoms): 11 s (180 k-points) and 16 s (378 k-points) on 16 vCPUs (Intel Xeon).", "r²SCAN single point (26 atoms, 288 k-points): 21 s on 16 vCPUs (Intel Xeon).", "Together these used 13 vCPU-minutes."]}}